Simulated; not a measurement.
{"formula": "Rb4Hg3Cl10", "space_group": "I4/mmm", "property": "band gap", "method": {"name": "HSE06, without phonons or spin–orbit coupling, but for the values that name the coupling", "program": "dft", "known_error": "In our tests on 150 semiconductors to which it gave 1 to 4 eV, HSE06 missed the measured gap by 0.3 eV on average, and was up to about 1 eV too narrow in ionic ones."}, "notes": ["The change that spin–orbit coupling makes to the gap is from HSE06 made self-consistent with it.", "In our tests on 16 gaps under 4 eV, HSE06 with the coupling was 0.2 eV narrower than measured on average, and it can be 1 eV narrower in an ionic crystal.", "Coordinates of k are in the reciprocal axes of the conventional cell."], "structure": {"cell": {"a": 5.265, "c": 36.604}, "sites": [["Rb", "4e", 0, 0, 0.3025], ["Rb", "4e", 0, 0, 0.432], ["Hg", "2a", 0, 0, 0], ["Hg", "4e", 0, 0, 0.1445], ["Cl", "4c", 0, 0.5, 0], ["Cl", "4e", 0, 0, 0.0714], ["Cl", "4e", 0, 0, 0.2145], ["Cl", "8g", 0, 0.5, 0.1384]], "relaxed_in": "r²SCAN+rVV10", "starting_structure": "a calculated one from the Alexandria database"}, "values": {"band_gap_eV": 1.07, "gap_type": "indirect", "valence_top_at": "zone-boundary point k = (0.5, 0.5, 0)", "conduction_bottom_at": "Γ", "least_direct_gap_eV": 2.66, "least_direct_gap_at": "Γ", "band_gap_with_spin_orbit_eV": 1.01, "least_direct_gap_with_spin_orbit_eV": 2.61}, "ground_state": {"method": "r²SCAN+rVV10", "program": "dft", "energy_above_hull_meV_per_atom": 32, "band_gap_eV": 0.42, "band_gap_with_spin_orbit_eV": 0.36, "magnetic_order": "none"}, "run_times": {"this_property": ["HSE06 single point with band energies, 2 runs (17 atoms, 25 k-points): 22 s (bands at 4 k-points) and 22 s (bands at 1 k-point) on 16 vCPUs (AMD EPYC).", "HSE06+SOC single point with band energies (17 atoms, 25 k-points, bands at 1 k-point): 2.4 min on 32 vCPUs (Intel Xeon).", "Together these used 87 vCPU-minutes."]}}